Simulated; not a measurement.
{"formula": "La6WO12", "space_group": "R-3", "property": "point defect", "of": {"defect": "Co on W's site"}, "method": {"name": "HSE06 supercell at one k-point, with the atoms held where r²SCAN left them after a search in PBEsol, and corrected for its size", "program": "VASP 6.6.1, with our DFT code for the band gap and the permittivities, and pydefect 0.10.1 for the correction", "known_error": "Twelve levels of V to Ni in five semiconductors, none an oxide or halide, lay 0.2 eV too near the valence band on average and up to 0.75."}, "notes": ["Charges from +3 to −4 were calculated, in a supercell of 57 atoms whose images lie 9.9 Å apart. There, at one mean-value k-point, away from Γ, VASP relaxed 41 defect structures with PBEsol, and then, with r²SCAN, the best at each charge that the defect held. A relaxation stops, often at its first step in the second functional, once it is predicted to gain under 4 meV more in the first or 8 meV in the second, and that gain is counted. One that runs out of steps may have up to 50 meV left. The size correction (after Kumagai and Oba) uses a static permittivity of 20 to 29 by axis.", "Where Co has a partly filled d or f shell, its levels are less sure, since its structures and spins come from semilocal functionals, and a hybrid too can misplace such a shell.", "Only the nearest neighbours are listed, so longer bonds may be left out.", "In such a compound of W, HSE06's gap may be too wide as well as too narrow, and the levels' depths err with it.", "The remaining notes are on the crystal's structure and ground state.", "In a wide-gap oxide of Ti, V, Nb, Ta, Mo or W, the gap in r²SCAN is typically 0 to 15% below the measured edge of absorption, by our tests."], "caution": "Some of these results are doubtful; see the notes after them.", "structure": {"cell": {"a": 10.305, "c": 9.935}, "sites": [["La", "18f", 0.0477, 0.7916, 0.6487], ["W", "3a", 0, 0, 0], ["O", "18f", 0.0372, 0.8095, 0.4045], ["O", "18f", 0.04, 0.8649, 0.8937]], "relaxed_in": "r²SCAN", "starting_structure": "a calculated one from the Alexandria database"}, "values": {"host_band_gap_eV": 4.57, "stable_charges": [2, 1, -2, -3, -4], "further_charges_may_be_stable": true, "transition_levels": [{"charges": "+2/+1", "above_valence_band_eV": 0.62, "below_conduction_band_eV": 3.95}, {"charges": "+1/-2", "above_valence_band_eV": 1.35, "below_conduction_band_eV": 3.22}, {"charges": "-2/-3", "above_valence_band_eV": 1.45, "below_conduction_band_eV": 3.12}, {"charges": "-3/-4", "above_valence_band_eV": 2.66, "below_conduction_band_eV": 1.9}]}, "ground_state": {"method": "r²SCAN", "program": "our DFT code", "energy_above_hull_meV_per_atom": 0, "magnetic_order": "none"}, "notes_on_the_results": {"notes": ["VASP then ran HSE06 on seven of the defect's structures and on the perfect cell, with the atoms held. Those are the states that were stable in r²SCAN or might become so, with any other spin that lay lowest in PBEsol but that neither of the two could hold, and the hybrid hasn't tested any other charge. The valence-band top is the perfect cell's highest level, moved by r²SCAN's step from its k-point to the true top, and the gap of 4.6 eV is HSE06's by our DFT code. These values leave out spin–orbit coupling, which narrows the ground state's gap by 0.10 eV.", "As the Fermi level rises through the gap, the defect's charge goes from +2 to +1, then −2, then −3, then −4. (+2/+1) lies 0.62 eV above the valence-band top and 3.95 eV below the conduction-band bottom. (+1/−2) lies 1.35 eV above the valence-band top and 3.22 eV below the conduction-band bottom. It takes more than one electron at once (negative U), and there the charge 0 lies 0.52 eV higher and −1 lies 0.03 eV higher. (−2/−3) lies 1.45 eV above the valence-band top and 3.12 eV below the conduction-band bottom. (−3/−4) lies 2.66 eV above the valence-band top and 1.90 eV below the conduction-band bottom.", "Counting from the valence-band top, the study from r²SCAN's energies, in the same gap, has (+2/+1) at 0.98 eV; (+1/−1) at 1.24 eV; (−1/−2) at 1.76 eV; (−2/−3) at 2.21 eV; (−3/−4) at 3.16 eV.", "At a charge of −3, with four unpaired electrons and 81% of the atoms' spin on one Co, it has 6 O at 1.93 to 2.27 Å, where W had 6 O at 1.95 Å. At a charge of −4, with three unpaired electrons and 93% of the atoms' spin on one Co, it has 6 O at 2.19 to 2.30 Å, where W had 6 O at 1.95 Å. At a charge of −2, with one unpaired electron and 76% of the atoms' spin on one Co, it has 6 O at 1.99 Å, where W had 6 O at 1.95 Å. At a charge of +1, with four unpaired electrons and 68% of the atoms' spin on one Co, it has 6 O at 1.79 to 2.18 Å, where W had 6 O at 1.95 Å, and lies 0.4 Å off the site, and two O have formed a bond of 1.52 Å. At a charge of +2, with three unpaired electrons and 86% of the atoms' spin on one Co and two O, it has 6 O at 1.77 to 2.00 Å, where W had 6 O at 1.95 Å, and lies 0.4 Å off the site, and two O have formed a bond of 1.47 Å.", "In r²SCAN another spin lay about as low at a charge of −2. The hybrid may not have been run with that spin, so such a charge may be more stable than it seems here."]}, "run_times": {"this_property": ["Our DFT code, r²SCAN single point (19 atoms, 54 k-points): 10 s on 4 vCPUs (AMD EPYC).", "Our DFT code, HSE06 single point with band energies (19 atoms, 3×3×3 k-mesh, bands at 3 k-points): 98 s on 16 vCPUs (AMD EPYC).", "Our DFT code, r²SCAN single point with band energies (19 atoms, 81 k-points, bands at 4 k-points): 17 s on 4 vCPUs (AMD EPYC).", "Our DFT code, r²SCAN DFPT Γ-point phonons, permittivity and Born charges with their ground state (19 atoms, 54 k-points, further k-points of its own for the field's response): 55 s on 16 vCPUs (AMD EPYC).", "pydefect, finite-size charge corrections, 53 runs: 2 to 4 s each on 4 vCPUs, summing to 2.3 min.", "Its runs, timed or not, include those on the perfect crystal, and the semilocal search for the defect's structures."]}}